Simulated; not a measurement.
{"formula": "ZnVMoO4", "space_group": "C2/c", "property": "dielectric response", "method": {"name": "r²SCAN+U (U = 1 eV on V and 2.7 eV on Mo) finite displacements for the vibrations and the Born charges, by forces and Berry phases, and HSE06 perturbation theory for the electronic permittivity, at 0 K, in its magnetic order", "program": "dft", "known_error": "In our tests of this method on magnetic insulators in which HSE06 gave a value, most of them with a U, the electronic permittivity was typically 5% from the measured one (12 crystals, whose mean errors reached 10%), and the static one typically 7% (15, many measured at room temperature, whose mean errors reached 21%), but no tested crystal had a moment on a 4d or 5d metal."}, "notes": ["Perturbation theory here doesn't take r²SCAN with spin, so the electronic permittivity is HSE06's, on the same structure.", "The indices and the reflectance, at normal incidence, hold well below the gap and above the vibrations, and the polarisability is by Clausius and Mossotti's relation. A single permittivity is a mean over directions, and the single index and the reflectance follow from the mean electronic permittivity. The principal indices are listed lowest first, and the birefringence is their spread.", "Tensors have x along a and y in the plane of a and b, and a Born tensor is that of the atom at its site's listed position, with a row for each direction of the field. An element's sites are numbered in the structure's order.", "The listed frequencies are harmonic, at Γ and transverse, with each degenerate set given once. Stability away from Γ wasn't calculated.", "The remaining notes are on the crystal's structure and ground state.", "The gap in r²SCAN+U may be too narrow, but a U on Mo or W can also open a gap in a crystal that is really a metal.", "r²SCAN+U can choose the wrong magnetic order, or give one to a crystal that really has none.", "With a U, an order of the d orbitals can distort a crystal far more than it really does."], "caution": "Some of these results are doubtful; see the notes after them.", "values": {"static_permittivity": 11.7, "electronic_permittivity": 5.24, "ionic_permittivity": 6.48, "refractive_index": 2.29, "principal_refractive_indices": [2.16, 2.279, 2.421], "birefringence": 0.261, "reflectance_below_the_gap": 0.154, "electronic_polarisability_Å3_per_formula_unit": 11.1, "static_permittivity_tensor": [[13.3, 0, -1.37], [0, 12.1, 0], [-1.37, 0, 9.78]], "electronic_permittivity_tensor": [[5.49, 0, -0.56], [0, 5.19, 0], [-0.56, 0, 5.04]], "born_charges_e": [{"site": "Zn", "mean": 2.35, "tensor": [[2.38, 0, -0.01], [0, 2.39, 0], [0, 0, 2.29]]}, {"site": "V", "mean": 3.57, "tensor": [[4.07, 1.01, 0.37], [1.07, 3.99, 0.36], [0.5, 0.49, 2.65]]}, {"site": "Mo", "mean": 2.8, "tensor": [[2.62, 0.33, -0.58], [0.25, 2.69, -0.59], [-0.46, -0.5, 3.07]]}, {"site": "O1", "mean": -2.18, "tensor": [[-2.2, -0.21, 0.05], [0.1, -2.43, 0.04], [-0.01, -0.03, -1.91]]}, {"site": "O2", "mean": -2.18, "tensor": [[-2.34, 0.1, 0.05], [-0.21, -2.1, 0], [-0.01, -0.03, -2.1]]}], "infrared_active_frequencies_cm-1": [128, 135, 149, 157, 169, 177, 204, 237, 284, 287, 292, 339, 403, 407, 424, 427, 442, 445, 448, 461, 562, 572, 590, 617], "permittivity_that_each_adds": [0.22, 0.71, 0.04, 0.2, 0.0, 0.02, 0.12, 0.19, 0.0, 0.17, 0.16, 0.21, 0.28, 0.09, 1.01, 0.58, 0.32, 0.21, 0.47, 0.86, 0.22, 0.22, 0.17, 0.01], "other_optical_frequencies_cm-1": [173, 180, 183, 377, 382, 412, 413, 451, 470, 498, 501, 561, 565, 582, 651], "highest_polar_longitudinal_frequency_cm-1": 677}, "structure": {"cell": {"a": 8.543, "b": 8.617, "c": 6.031, "beta": 134.48}, "sites": [["Zn", "4e", 0, 0.3756, 0.25], ["V", "4c", 0.25, 0.25, 0], ["Mo", "4a", 0, 0, 0], ["O", "8f", 0.0071, 0.2463, 0.9855], ["O", "8f", 0.2447, 0.0164, 0.9933]], "relaxed_in": "r²SCAN+U (U = 1 eV on V and 2.7 eV on Mo)", "starting_structure": "a calculated one from the Alexandria database"}, "ground_state": {"method": "r²SCAN+U", "program": "dft", "energy_above_hull_meV_per_atom": 7, "magnetic_order": "antiferromagnetic"}, "notes_on_the_results": {"notes": ["Of the 6.48 that the ions add to the mean permittivity, 1.01 comes from the vibration at 424 cm⁻¹ (kinetic energy 75% O and 19% V), 0.86 from that at 461 cm⁻¹ (74% O, 15% V and 11% Mo) and 0.71 from that at 135 cm⁻¹ (43% Zn, 40% Mo and 14% O). The lowest vibration that adds 0.1 or more is at 128 cm⁻¹ (50% Mo, 27% Zn and 15% O), and adds 0.22. The polar vibrations' mean frequency, weighted by what each adds and taken over inverse squares, is 259 cm⁻¹.", "The lowest optical vibration's kinetic energy is 50% Mo, 27% Zn and 15% O, and the highest one's 100% O.", "Where the gap without exact exchange is narrow or closed, as it is here, HSE06's electronic permittivity can be far off.", "The structure's symmetry forbids piezoelectricity.", "For comparison, the crystal was relaxed again and calculated wholly in PBEsol, with a U of 4.38 eV on Mo and 2.4 eV on V. Its volume there is 0.8% smaller. Its gap on the k-mesh is then 1.16 eV. That gives a mean electronic permittivity of 5.39 and a static one of 11.5, with the lowest vibration at 132 cm⁻¹. That relaxation, and any run in PBEsol with phonons or Berry phases, count in this record's times, but not in its values.", "The remaining notes are on the crystal's structure and ground state.", "The crystal's structure is within 0.1 Å of space group Imma.", "The crystal's relaxation began in space group Imma with 14 atoms in the primitive cell, and didn't keep that symmetry.", "A U works against bonds between atoms of Mo or W, and favours moments in their place. In this crystal, atoms of Mo or W have moments, and their polyhedra share edges or faces. Not all such neighbours really bond. But if these do, their moments, their couplings and the gap may be false, and a form with shorter bonds may be more stable. An oxide may also seem much more stable than it is: of 36 with such moments, the U lowered the energy above the hull in 28, and by over 100 meV per atom in 11."]}, "run_times": {"this_property": ["r²SCAN+U finite-difference Γ-point phonons with their ground state (14 atoms, 5×5×5 k-mesh, spin-polarised): 8.7 min on 16 vCPUs (AMD EPYC).", "r²SCAN+U single point with Berry-phase polarisation, 22 runs (14 atoms, 6×6×6 k-mesh, spin-polarised): 20 to 48 s each on 16 vCPUs (AMD EPYC), summing to 12 min.", "HSE06 single point (14 atoms, 48 k-points, spin-polarised): 3.2 min on 16 vCPUs (AMD EPYC).", "HSE06 DFPT permittivity and Born charges with their ground state (14 atoms, 48 k-points, further k-points of its own for the field's response, spin-polarised): 21 min on 32 vCPUs (Intel Xeon).", "PBEsol+U single point, 4 runs (14 atoms, spin-polarised): from 6 s (3×3×3 k-mesh, light settings) to 17 s (4×4×4 k-mesh) on 4 vCPUs (AMD EPYC), summing to 42 s.", "PBEsol+U single point (14 atoms, 6×6×6 k-mesh, spin-polarised): 15 s on 16 vCPUs (AMD EPYC).", "PBEsol+U search for the lowest filling of the orbitals, 2 runs (14 atoms, 16 k-points, spin-polarised, light settings): 9 to 25 s each on 4 vCPUs (AMD EPYC).", "PBEsol+U relaxation (14 atoms, 4×4×4 k-mesh, spin-polarised, 6 steps): 12 s on 16 vCPUs (AMD EPYC).", "PBEsol+U single point with band energies, 3 runs (14 atoms, 6×6×6 k-mesh, spin-polarised): from 12 s (bands at 96 k-points) to 39 s (bands at 228 k-points) on 16 vCPUs, summing to 79 s.", "PBEsol+U DFPT Γ-point phonons, permittivity and Born charges with their ground state (14 atoms, 5×5×5 k-mesh, further k-points of its own for the field's response, spin-polarised): 2.5 min on 16 vCPUs (AMD EPYC).", "Together these used 19 vCPU-hours."]}}